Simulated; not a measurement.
{"guest": "Nb", "face": "PtSi(011)", "about": "Nb in place of Pt, from the face inwards. That bears on whether it gathers at the face of a growing film of PtSi, or is buried in it. The face was cut from the crystal with a = 5.66, b = 3.63, c = 5.97 Å, with Si outermost.", "method": "Plane-wave PAW DFT in VASP 6.6.1, with its usual datasets at 450 eV. rev-vdW-DF2 made the structures, from the proposals of the learned potential PET-MAD. RPBE, BEEF-vdW and r²SCAN+rVV10 are single points on those, with all lengths scaled to each one's own lattice. The face is an ideal one, in a small cell with no other defect, and energies are electronic unless they say otherwise. The slab is Pt32Si32, 11.3 Å thick with its lowest 20 atoms held, in a cell of 0.79 nm² by 24.9 Å. Its k-mesh is 3×3 for structures and 4×4 shifted for energies, which are extrapolated from a Gaussian smearing of 0.2 eV, and have a dipole correction. The slab's runs have no spin, and each state was tested for a magnet from one start in rev-vdW-DF2. As the clean slab relaxed, an atom moved by 0.34 Å from the ideal cut. Against rev-vdW-DF2's, lengths are +0.7% in RPBE, +0.5% in BEEF-vdW, -0.5% in r²SCAN+rVV10. The guest is counted from solid Nb, and the atom that it replaces from solid Pt, which needn't be in equilibrium with this compound.", "search": "One Pt atom was replaced in each of 2 of its planes. At each site, PET-MAD relaxed 32 starts up to 1.5 Å off the site, and DFT the lowest one or two that stayed within 2.4 Å of it and left the other atoms on theirs. Any structure in which whole planes of the film had slid was set aside, even if lower, since these values are for the unfaulted film. The guest may be lower between the atoms, on top of the face, or where a neighbour has filled the site, none of which is sought here, and nor is any barrier.", "known_errors": ["Our check against measurements, mostly quoted ones, had only lone atoms in pure metals, with no halogen and only two on a lattice site. It added the interstitials' zero-point energies. For the deepest H's energy against the enthalpy of solution in the bulk, in 14 cases (H), rev-vdW-DF2 was off by a mean 0.11 eV (24% of their mean size), and by 21% in the changes between them, which met our mark. The first figure is 42% in RPBE, 52% in BEEF-vdW and 23% in r²SCAN+rVV10. For the face's state against the deepest, beside the enthalpy of segregation, in 15 cases (C, S, Si and H), rev-vdW-DF2 was off by a mean 0.29 eV (23% of their mean size), and by 56% in the changes between them, which missed our mark. The first figure is 25% in RPBE, 25% in BEEF-vdW and 30% in r²SCAN+rVV10. Those on a lattice site were off by 0.70 eV (50%) and 0.75 eV (79%), against measurements that we had marked beforehand as weak.", "In random samples, the differences between a case's states and tops moved by a mean 0.01 eV (1% of their mean size) and at most 0.10 eV, in 174 cases, with two more k-points each way in rev-vdW-DF2. Lone atoms' formation energies then moved by a mean 0.01 eV (1% of their mean size) and at most 0.14 eV, in 171 cases. The Bader charges' grid wasn't tested.", "Our DFT code, a second code with its own datasets, differed on the energies between states and tops by a mean 0.02 eV (1% of their mean size) and at most 0.14 eV, in 122 cases, and in r²SCAN+rVV10 by a mean 0.02 eV (1% of their mean size) and at most 0.15 eV, in 122 cases. It didn't repeat the formation energies.", "On lattice sites, a larger slab moved those differences in rev-vdW-DF2 by a mean 0.11 eV (13% of their mean size) and at most 0.53 eV, in 18 cases, and the formation energies by a mean 0.09 eV (5% of their mean size) and at most 0.59 eV, in 20 cases.", "Between the atoms, a larger slab moved those differences in rev-vdW-DF2 by a mean 0.08 eV (4% of their mean size) and at most 0.37 eV, in 9 cases, and the formation energies by a mean 0.05 eV (4% of their mean size) and at most 0.20 eV, in 9 cases.", "With three times the starts, on the same potential, 1 of 119 states and 1 of 15 tops were new or over 0.05 eV lower."], "sites": [{"site_under_the_outermost_atoms_Å": 1.0, "the_guest_lies": "in the site", "formation_energy_eV": {"rev-vdW-DF2": 1.18, "RPBE": 1.23, "BEEF-vdW": 1.17, "r²SCAN+rVV10": 1.15, "range": "0.08 eV, 7% of their mean size", "signs": "agree"}, "energy_over_that_at_4.0_Å_eV": {"rev-vdW-DF2": 0.38, "RPBE": 0.4, "BEEF-vdW": 0.42, "r²SCAN+rVV10": 0.3, "range": "0.12 eV, 32% of their mean size", "signs": "agree"}, "in_rev-vdW-DF2": {"move_off_the_site_Å": 0.44, "height_over_the_clean_face's_outermost_atoms_Å": -0.54, "nearest_neighbours_Å": {"Si": [2.5, 2.51, 2.57, 2.58, 2.66], "Pt": [2.89, 2.95, 2.97]}, "bader_charge_e": 0.9, "largest_move_of_a_film_atom_Å": 0.21, "it_and_its_neighbours_Å": "Nb 0.00 0.00 -0.54; Si 1.01 -2.23 -0.03; Si -2.39 -0.60 -0.05; Si 2.12 -0.70 -1.81; Si -0.36 -1.08 -2.85; Si -0.01 2.24 -1.97; Pt 2.24 1.69 -1.23; Pt -2.30 1.69 -1.28; Pt -1.31 -2.61 -1.10"}}, {"site_under_the_outermost_atoms_Å": 4.0, "the_guest_lies": "in the site", "formation_energy_eV": {"rev-vdW-DF2": 0.8, "RPBE": 0.83, "BEEF-vdW": 0.74, "r²SCAN+rVV10": 0.85, "range": "0.11 eV, 14% of their mean size", "signs": "agree"}, "in_rev-vdW-DF2": {"move_off_the_site_Å": 0.31, "height_over_the_clean_face's_outermost_atoms_Å": -3.73, "nearest_neighbours_Å": {"Si": [2.48, 2.54, 2.57, 2.59, 2.62, 2.65], "Pt": [2.88, 2.92, 2.96]}, "bader_charge_e": 0.91, "largest_move_of_a_film_atom_Å": 0.22, "it_and_its_neighbours_Å": "Nb 0.00 0.00 -3.73; Si 0.10 2.39 -3.08; Si 2.42 -0.47 -3.16; Si 1.06 -1.94 -5.03; Si 1.05 0.57 -6.03; Si -2.17 -0.48 -5.11; Si -0.82 -1.63 -1.82; Pt -1.24 -2.56 -4.17; Pt -2.19 1.87 -4.17; Pt -0.77 0.74 -0.97"}}], "run_times": ["rev-vdW-DF2 single points on a crystal at several volumes in VASP, 3 runs (1 to 8 atoms): 353 to 790 s each on 16 vCPUs (AMD EPYC, Intel Xeon).", "RPBE single points on a crystal at several volumes in VASP, 3 runs (1 to 8 atoms): 21 to 208 s each on 16 vCPUs (AMD EPYC, Intel Xeon).", "BEEF-vdW single points on a crystal at several volumes in VASP, 3 runs (1 to 8 atoms): 380 to 862 s each on 16 vCPUs (AMD EPYC).", "r²SCAN+rVV10 single points on a crystal at several volumes in VASP, 3 runs (1 to 8 atoms): 96 to 845 s each on 16 vCPUs (AMD EPYC).", "a search with the learned potential PET-MAD, 3 runs (64 atoms): 44 to 78 s each on 16 vCPUs (AMD EPYC, Intel Xeon).", "rev-vdW-DF2 relaxation of a slab in VASP, with the learned potential PET-MAD choosing the steps, 4 runs (64 atoms): 596 to 1,355 s each on 16 vCPUs (AMD EPYC, Intel Xeon).", "rev-vdW-DF2 single point on a slab in VASP, with Bader's charges by critic2, 3 runs (64 atoms): 338 to 666 s each on 16 vCPUs (AMD EPYC).", "RPBE, BEEF-vdW and r²SCAN+rVV10 single points on a slab in VASP, 3 runs (64 atoms): 1,931 to 3,372 s each on 16 vCPUs (AMD EPYC, Intel Xeon).", "rev-vdW-DF2 test for spin in VASP, 3 runs (64 atoms): 1,245 to 14,654 s each on 16 vCPUs (AMD EPYC, Intel Xeon)."]}